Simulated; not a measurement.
{"formula": "SrMn3O6", "space_group": "Cc", "property": "orbital make-up of the electronic states", "method": {"name": "r²SCAN+U (U = 1.7 eV on Mn), with Löwdin's projections of the states", "program": "our DFT code", "known_error": "In our tests on eleven compounds of Cr to Ni, VASP's U, which acts on other orbitals than our DFT code's, gave the d states 1 to 9 points more of the valence edge, in one made the lowest empty state another band's, and moved the d states' centre up by up to 0.4 eV and the anion's p down by up to 0.6 in the five where those were compared, while another choice of orbitals often changes a share by 10 to 60% of itself."}, "notes": ["Our DFT code projects the states on free atoms' orbitals, made orthogonal by Löwdin's method, and our own script averages over energy, so counts and shares are approximate.", "A shell's centre is the mean energy of the middle 80% of its filled states, over all its element's atoms, and its marks are the means around their 10% and 90% points. Its count includes its share of the bonds, so a formally empty shell has one too.", "What a shell has below the lowest energy that is counted, as in the 2s bands of N, O and F, is left out, so its count can be short.", "Energies are from the valence-band top, and states are counted down to −12 eV. A shell may have gaps between its marks, so its centre is a mean and needn't be a level. Weight in a distant band can pull a mark far out, and the centre too.", "The U lowers the filled states of the shell that it acts on and raises the empty ones, so these figures depend on its size.", "The shares of the highest filled and the lowest empty state are means over any states that are degenerate with them. Those within 0.3 eV can differ, since a flatter band nearby can outweigh that state.", "The rest of the states lies in shells that aren't named, such as most elements' outer s, or in no orbital, as between the atoms. Most metals' empty p shells aren't projected on, so their neighbours' counts and shares take in part of that weight.", "The empty d shell of Sr is projected on for the shares, and not for the counts.", "The d shell of Sr is wide enough to take in part of the neighbours' states, so its weight in the filled states can be too high.", "The remaining notes are on the crystal's structure and ground state.", "In our tests on oxides, the gap in r²SCAN with a U missed measured ones by 0.5 eV on average, and was about as often too wide as too narrow.", "r²SCAN+U can choose the wrong magnetic order, or give one to a crystal that really has none.", "With a U, an order of the d orbitals can distort a crystal far more than it really does."], "caution": "The crystal's structure or ground state is in some doubt; see the notes after the results.", "values": {"filled_shells": {"Mn 3d": {"electrons_per_atom": 4.9, "centre_eV": -4.03, "lower_mark_eV": -6.2, "upper_mark_eV": -1.4}, "O 2p": {"electrons_per_atom": 5.1, "centre_eV": -3.35, "lower_mark_eV": -5.8, "upper_mark_eV": -1.3}}, "shares_within_0.3_eV_of_the_valence_band_top_percent": {"O 2p": 51, "Mn 3d": 43, "Sr 4d": 1, "the rest": 5}, "shares_within_0.3_eV_of_the_conduction_band_bottom_percent": {"Mn 3d": 53, "O 2p": 38, "Sr 4d": 1, "the rest": 8}, "shares_of_the_highest_filled_state_percent": {"O 2p": 55, "Mn 3d": 40, "Sr 4d": 1, "the rest": 4}, "shares_of_the_lowest_empty_state_percent": {"Mn 3d": 55, "O 2p": 35, "Sr 4d": 1, "the rest": 8}, "other_spins_edge_below_the_valence_band_top_eV": 1.24, "other_spins_edge_above_the_conduction_band_bottom_eV": 1.17, "top_and_bottom_have_opposite_spins": false}, "structure": {"cell": {"a": 7.335, "b": 13.495, "c": 4.934, "beta": 92.43}, "sites": [["Sr", "4a", 0, 0.2165, 0], ["Mn", "4a", 0.0076, 0.4098, 0.5474], ["Mn", "4a", 0.1869, 0.0574, 0.4195], ["Mn", "4a", 0.3255, 0.437, 0.9597], ["O", "4a", 0.0196, 0.1535, 0.5234], ["O", "4a", 0.0278, 0.0345, 0.1028], ["O", "4a", 0.189, 0.343, 0.7619], ["O", "4a", 0.1885, 0.4543, 0.3089], ["O", "4a", 0.3194, 0.1531, 0.2428], ["O", "4a", 0.3318, 0.0445, 0.7536]], "relaxed_in": "r²SCAN+U (U = 1.7 eV on Mn)", "starting_structure": "a calculated one from the Alexandria database"}, "ground_state": {"method": "r²SCAN+U", "program": "our DFT code", "energy_above_hull_meV_per_atom": 77, "magnetic_order": "ferromagnetic", "kind_of_order_is_decided_in_this_method": false}, "notes_on_the_results": {"notes": ["The remaining notes are on the crystal's structure and ground state.", "The crystal's relaxation began in space group Cmc2_1 with 20 atoms in the primitive cell, and didn't keep that symmetry.", "The gap depends on the magnetic order: on the k-points of the final runs in r²SCAN+U, an order with opposed spins at +4.4 meV per Mn has a gap about 0.4 eV wider than the given order's.", "The electrons with a U may settle in several states, and this is the lowest that a search found in this cell."]}, "run_times": {"this_property": ["Our DFT code, r²SCAN+U single point with density of states, 2 runs (20 atoms, 80 k-points, 891-point k-mesh for the density of states, spin-polarised): 6.1 to 8.7 min each on 16 vCPUs (AMD EPYC).", "Of these, the runs added for the analysis of the shells (methods run: r²SCAN+U) used 97 vCPU-minutes.", "Of these, the runs added for the analysis of the band edges (methods run: r²SCAN+U) used 2.3 vCPU-hours.", "A calculation may also rest on runs that weren't added for it."]}}